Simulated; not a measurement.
{"material": "amorphous SiO₂/largely crystalline HfO₂ with an oxide layer of Be, at 3.6×10¹⁴ cations/cm²", "family": "thinner and thicker dipole layers between amorphous silica and largely crystalline hafnia", "design": {"dopant": "Be", "codopant": null, "share": 50, "cations": 4}, "added_cations_1e14_per_cm2": {"Be": 3.63}, "method": "Learned potentials made this structure. NEP89 quenched the two films, and PET-MAD relaxed them, and then, with every mass set to 25 u, melted the middle of the stack at 5000 K, held it at 3200 K for 4.5 ps, cooled it to 1400 K in 9 ps and then to 100 K, and relaxed it. r²SCAN in our DFT code at 500 eV (PAW, Γ point, dipole correction) then relaxed it for up to 12 steps, towards 0.12 eV/Å. Atoms tagged 0 stayed where the potentials put them, and those tagged 2 moved as one body. The undoped stacks' and crystalline oxides' values were calculated beforehand in our DFT code, with the same PAW files. A threshold shift is the vacuum step of a blank, which is the same stack with a layer of HfO₂, less this stack's. The blank's layer has as many cations as this one. What HSE06 adds to the blank is taken from a blank with eight. No cell was tested for whether bonds still join the silica to the hafnia.", "check_against_measurements": {"summary": "At these doses this method failed its check, on La, Al and Y. With 4 cations their shifts from the blank were 0.165 V off (root mean square), where predicting no shift gives 0.166, and with 12 they were 0.37 V off, against 0.29. From the stack with no layer, which wasn't the check's zero, they were 0.05 and 0.20 V off. At both doses the three came out in the measured order, and differences between them were 0.04 and 0.31 V off, against 0.26 and 0.47 for predicting none. The measured values were interpolated or scaled from other doses. The other elements, and the gap, thickness and energy, are unchecked.", "properties": {}}, "limits": "There is no silicon channel, gate metal or fixed charge, and the layer was put at the interface by hand. The potentials have no explicit long-range electrostatics. PET-MAD's energies favour large dipoles more than r²SCAN's do, so it probably exaggerates differences between layers. The slab's free faces can set its gap. The melt's height is fixed by an assumed volume for each oxide, which the added thickness mostly repeats.", "zero_of_the_shifts": "The blank only adds HfO₂ to HfO₂, which should shift nothing, yet its vacuum step lies 0.21 ± 0.05 V from that of the stack with no layer, for an unknown cause. So the zero of these shifts is unsure by about that much, and those from the blank were mostly more negative than the measured ones.", "cells": 128, "threshold_shift_V": {"mean": 0.007, "standard_error": 0.064}, "added_thickness_angstrom": {"mean": 0.597, "standard_error": 0.023}, "slab_gap_r2SCAN_plus_HSE06_opening_eV": {"mean": 5.084, "standard_error": 0.044}, "energy_per_cation_from_crystalline_oxide_eV": {"mean": 0.606, "standard_error": 0.06}, "single_cells_shifts_V": [-0.23, 0.41, -0.92, 1.13, -0.64, 0.18, 0.22, 2.36, 1.2, -0.58, -0.19, 0.67, 0.25, -0.85, -0.86, -0.8, -0.29, -0.91, 0.18, 0.17, -1.34, 0.35, -0.52, 0.97, -0.5, -0.4, 0.47, -0.83, -0.48, -0.26, -0.05, -0.11, -0.98, 0.32, -0.52, 0.71, -0.56, 0.53, -0.09, 0.34, -0.35, 0.49, 0.61, -0.76, 0.46, 0.11, -0.25, 0.85, 0.16, 0.81, -0.08, -0.4, 0.33, 0.36, -0.39, -0.28, -0.91, 0.41, -0.86, -0.79, 1.22, 0.14, -0.04, 0.07, -0.74, -0.21, 0.89, -0.44, 0.96, 0.69, 1.25, 0.3, 1.2, -0.59, -0.42, 0.08, 1.34, 0.44, -1.35, -0.57, 0.08, 1.55, -0.25, 0.24, 0.74, 0.02, -0.18, -0.18, 1.15, 0.0, 1.83, 0.25, -0.61, -0.62, -0.68, 0.32, -1.25, -0.14, -1.46, -0.03, -0.29, -0.17, 0.28, 1.13, 0.51, -0.24, 1.57, -0.3, -0.63, -0.51, -0.28, 1.0, -0.66, -0.06, 0.78, -0.35, -1.3, 0.01, 0.95, -1.04, 1.05, -0.77, -1.3, 0.1, -0.97, -0.04, 0.27, 0.05], "report": "Means over 128 cells, each ± its standard error. Learned potentials melted, quenched and relaxed them, and r²SCAN relaxed their middles further.\nThreshold shift from the blank: +0.01 ± 0.06 V. Single cells scatter by 0.73 V, with quartiles of −0.52, −0.05 and +0.42 V.\nThat is a dipole of +0.00 ± 0.05 D for each added cation, counted positive where the hafnia's side is positive.\nFrom the stack with no layer, the shift would be +0.22 ± 0.07 V. At this dose that zero came nearer the measurements, on the three elements that were compared.\nFormal ionic charges on the same atoms, with no electronic screening, would give −0.20 ± 0.29 V from the blank.\nIn 4 of the cells, HSE06 at fixed atoms moves the shift by −0.02 ± 0.03 V. That isn't included.\nNo measured shift was compared for Be.\nBe: effective coordination number 3.1, with Be–O bonds of 1.57 Å. Of its oxygens, 49% also bind Si and 67% Hf. Its depths have a standard deviation of 2.0 Å.\nAgainst the stack with no layer, Si–O–Si bridges change by −1.8 ± 0.2 a cell, and oxygens on just one Si by +3.8 ± 0.4. Against the blank, whose HfO₂ itself opens about two bridges, they change by −0.3 ± 0.2 and +0.7 ± 0.4.\nThickness added to the stack with no layer: +0.60 ± 0.02 Å. The melt was held 0.52 Å taller, by an assumed 14.4 Å³ for each added cation with its oxygen, so this thickness mostly repeats an input.\nGap of the whole slab: 5.08 ± 0.04 eV, against 5.13 in the blank. It is r²SCAN's mean of 4.04 eV, plus the 1.05 eV that HSE06 adds in 4 of the cells.\nIn r²SCAN the highest filled state lies 94% on O, with 34% in the two unmelted outer layers. In r²SCAN the lowest empty state lies 56% on Hf, 41% on O, with 65% in the two unmelted outer layers. A state's shares are as our DFT code divides it among the atoms, and another division would give other shares.\nEnergy to take in a cation from BeO (space group 186, relaxed in r²SCAN in VASP): +0.61 ± 0.06 eV. It includes what the fast quench leaves in the glass.\nThe blank's layer has as many cations as this one. What HSE06 adds to the blank is taken from a blank with eight. No cell was tested for whether bonds still join the silica to the hafnia.\nr²SCAN's root mean square force on the melted atoms was 0.16 eV/Å before it relaxed them. The largest force left in a cell has a median of 0.09 eV/Å, and is at most 1.22.", "run_times": ["melt and quench of 2 cells with the learned potential PET-MAD, 64 runs (152 atoms): 2,042 to 4,110 s each on 4 vCPUs (AMD EPYC, Intel Xeon).", "r²SCAN relaxation in our DFT code, 128 runs (152 atoms): 95 to 919 s each on 16 vCPUs (AMD EPYC, Intel Xeon).", "HSE06 single point in our DFT code, 4 runs (152 atoms): 384 to 696 s each on 16 vCPUs (AMD EPYC, Intel Xeon)."]}